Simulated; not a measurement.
{"formula": "Zr3RuCu", "space_group": "Cmcm", "property": "Bader charges", "method": {"name": "r²SCAN, with Bader's analysis of an all-electron density by linearised augmented plane waves (LAPW), on the structure that was relaxed by PAW", "program": "The DFT code, after a first analysis in the DFT code", "known_error": "LAPW is used since a first analysis by PAW showed a very flat density between the atoms. There a small change of the density can create, remove or multiply the electrons outside the atoms, and the DFT code warns that even a small error or strain can change an atom's charge by over 1 e. We give no figure for LAPW's own error, and these values are for one functional, one volume and one k-mesh, and for its default basis. A larger basis can still change or remove a faint maximum."}, "notes": ["Sites are numbered by element in the order of the structure's list, and are given only where an element's atoms differ by 0.05 e or more.", "A Bader charge is not an oxidation state: in a salt it's usually smaller, and in an alloy it also counts how the atoms share the space.", "Our own script averages the atoms' charges, and gives any maximum of the density on a bond between two like atoms of a non-metal or metalloid to those atoms.", "Electrons between the atoms, as in an electride, count as an atom's unless the density has a maximum there."], "values": {"mean_charges_e": {"Zr": 1.04, "Ru": -1.99, "Cu": -0.97}, "charges_of_unlike_sites_e": {"Zr1": 0.8, "Zr2": 1.46, "Zr3": 0.87}, "mean_basin_volumes_Å3": {"Zr": 16.5, "Ru": 24.7, "Cu": 17.5}, "electrons_outside_the_atoms_per_formula_unit": 0.17}, "structure": {"cell": {"a": 4.623, "b": 17.239, "c": 4.644}, "sites": [["Zr", "4c", 0, 0.0612, 0.25], ["Zr", "4c", 0, 0.2495, 0.25], ["Zr", "4c", 0, 0.4388, 0.25], ["Ru", "4c", 0, 0.6588, 0.25], ["Cu", "4c", 0, 0.8443, 0.25]], "relaxed_in": "r²SCAN", "starting_structure": "a calculated one from the Alexandria database"}, "ground_state": {"method": "r²SCAN", "program": "dft", "energy_above_hull_meV_per_atom": 49, "magnetic_order": "none"}, "notes_on_the_results": {"notes": ["The density has maxima away from the nuclei, whose 0.17 electrons per formula unit belong to no atom.", "Those maxima are faint: on the way to a nearby nucleus the density falls by at most 0.21%. The charges of a formula unit's atoms add up to the electrons outside the atoms, and so depend on them too.", "No other run in this record confirms LAPW's figures."]}, "run_times": {"this_property": ["r²SCAN single point with Bader charges (10 atoms, 540 k-points): 53 s on 4 vCPUs (AMD EPYC).", "r²SCAN all-electron LAPW single point with Bader charges (10 atoms, 540 k-points): 4.1 min on 4 vCPUs (Intel Xeon).", "Together these used 20 vCPU-minutes."]}}